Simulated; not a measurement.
{"formula": "Ta2O5", "space_group": "C2/m", "property": "spin–orbit splittings at the band edges", "method": {"name": "r²SCAN with spin–orbit coupling", "program": "dft", "known_error": "In our tests on 11 semiconductors with no atom heavier than tellurium, r²SCAN's split-off energies were typically 5% under the measured ones (in Carrier and Wei, arXiv:cond-mat/0403409), while its gaps are usually too narrow, and its spin splittings have had only one test against measurement (Sakano et al., arXiv:1205.3005)."}, "notes": ["The bands, and so the gap, were made self-consistent with spin–orbit coupling, with no atom moved.", "The crystal has an inversion, which with time reversal keeps every level twofold, so no band's spins are split.", "Coordinates of k are in the reciprocal axes of the conventional cell.", "The remaining notes are on the crystal's structure and ground state.", "The gap in r²SCAN+rVV10 is typically 20 to 30% too narrow, by our tests."], "caution": "The crystal's structure or ground state is in some doubt; see the notes after the results.", "values": {"r²SCAN_gap_without_the_coupling_eV": 2.83, "r²SCAN_gap_with_the_coupling_eV": 2.81, "valence_top_at": "zone-boundary point k = (0.5, 0.5, −0.5)", "conduction_bottom_at": "zone-boundary point k = (1, 0, 0)", "valence_spin_splitting_meV": 0, "valence_spin_splitting_coefficient_α_eV_Å": 0, "conduction_spin_splitting_meV": 0, "conduction_spin_splitting_coefficient_α_eV_Å": 0}, "measured": ["Measured on Ta2O5 (phase not stated): band gap 4.0 eV.", "Measured on Ta2O5 (phase not stated): band gap 4.1 eV (approximate value)."], "structure": {"cell": {"a": 38.951, "b": 3.83, "c": 3.868, "beta": 90.11}, "sites": [["Ta", "4i", 0.0487, 0, 0.0242], ["Ta", "4i", 0.2847, 0, 0.0279], ["Ta", "4i", 0.382, 0, 0.0299], ["O", "2a", 0, 0, 0], ["O", "4i", 0.0499, 0, 0.5059], ["O", "4i", 0.1049, 0, 0.9948], ["O", "4i", 0.2284, 0, 0.9971], ["O", "4i", 0.2834, 0, 0.51], ["O", "4i", 0.3333, 0, 0.0074], ["O", "4i", 0.3832, 0, 0.5119], ["O", "4i", 0.4383, 0, 0.0009]], "relaxed_in": "r²SCAN+rVV10", "starting_structure": "a calculated one from the Materials Project"}, "ground_state": {"method": "r²SCAN+rVV10", "program": "dft", "energy_above_hull_meV_per_atom": 34, "magnetic_order": "none"}, "notes_on_the_results": {"notes": ["Without the coupling, the conduction edge at the zone-boundary point k = (1, 0, 0) has three levels within 68 meV. With it, the second pair of levels there lies 42 meV higher than the first, and the third 78 meV higher. The closest fit to one threefold level has a split-off energy of 34 meV, with the reverse of the coupling's sign in p orbitals. That doesn't count as a value, since unrelated levels can fit so small an energy by chance.", "Without the coupling, the valence edge isn't a threefold level that lies clear of the other bands, so it gets no split-off energy.", "The remaining notes are on the crystal's structure and ground state.", "The crystal's relaxation began in space group C2 with 21 atoms in the primitive cell, and ended within 0.03 Å of the higher symmetry of space group C2/m.", "The crystal's strongest bonds, judged by their lengths, formed layers before its relaxation, and now form a three-dimensional network.", "The crystal lies 34 meV per atom above another structure of this formula, one built by analogy with a form of Nb₂O₅, in space group C2/c."]}, "run_times": {"this_property": ["r²SCAN single point (21 atoms, 49 k-points): 21 s on 4 vCPUs (AMD EPYC).", "r²SCAN single point (21 atoms, 160 k-points): 15 s on 16 vCPUs (AMD EPYC).", "r²SCAN single point with band energies (21 atoms, 49 k-points, bands at 87 k-points): 18 s on 16 vCPUs (AMD EPYC).", "r²SCAN single point with band energies (21 atoms, 49 k-points, bands at 18 k-points): 24 s on 4 vCPUs (AMD EPYC).", "r²SCAN+SOC single point with band energies (21 atoms, 49 k-points, with a search for the band edges over many further k-points): 53 s on 16 vCPUs (AMD EPYC).", "Together these used 26 vCPU-minutes."]}}